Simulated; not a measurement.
{"formula": "V2Ni6Ir", "space_group": "C2/m", "property": "electric field gradients and quadrupole couplings", "method": {"name": "r²SCAN", "program": "our DFT code", "known_error": "These runs use's own PAW data, which differ from the ground state's."}, "notes": ["The gradients are for atoms at rest. Vzz is the tensor's principal value of largest size. A coupling is the size of eQVzz/h, for the isotope's tabulated quadrupole moment Q (Stone, IAEA, INDC(NDS)-0833, 2021). A site's number counts its element's sites in the structure's order.", "Spin–orbit coupling is left out, which can move the gradients at and beside Ir. In our tests it moved some heavy elements' by next to nothing, and Bi's in Bi₂Se₃ by over half."], "caution": "Some of these results are doubtful; see the notes after them.", "structure": {"cell": {"a": 8.101, "b": 3.534, "c": 7.582, "beta": 110.23}, "sites": [["V", "4i", 0.3279, 0, 0.7664], ["Ni", "4i", 0.0005, 0, 0.6638], ["Ni", "4i", 0.3327, 0, 0.1122], ["Ni", "4i", 0.3344, 0, 0.4469], ["Ir", "2a", 0, 0, 0]], "relaxed_in": "r²SCAN", "starting_structure": "a calculated one from the Alexandria database"}, "values": {"sites": {"V": {"Vzz_1e21_V_per_m2": 0.49, "asymmetry": 0.86, "isotope": "51V", "quadrupole_coupling_size_MHz": 0.621, "highest_NQR_line_MHz": 0.122}, "Ni1": {"Vzz_1e21_V_per_m2": 1.65, "asymmetry": 0.5, "isotope": "61Ni", "quadrupole_coupling_size_MHz": 6.48, "highest_NQR_line_MHz": 3.37}, "Ni2": {"Vzz_1e21_V_per_m2": 0.54, "asymmetry": 0.46, "isotope": "61Ni", "quadrupole_coupling_size_MHz": 2.1, "highest_NQR_line_MHz": 1.09}, "Ni3": {"Vzz_1e21_V_per_m2": -1.87, "asymmetry": 0.86, "isotope": "61Ni", "quadrupole_coupling_size_MHz": 7.34, "highest_NQR_line_MHz": 4.1}, "Ir": {"Vzz_1e21_V_per_m2": -21.3, "asymmetry": 0.22, "Vzz_axis": "at 45° to its shortest bond (to Ni)", "isotope": "191Ir", "quadrupole_coupling_size_MHz": 420, "highest_NQR_line_MHz": 212}}}, "ground_state": {"method": "r²SCAN", "program": "our DFT code", "energy_above_hull_meV_per_atom": 35, "magnetic_order": "none"}, "notes_on_the_results": {"notes": ["By Löwdin's projections in our DFT code, Ir's d orbitals hold 8.04 electrons, and dxy + dx²−y² − (dxz + dyz)/2 − dz² is −0.08, with z along the axis of Vzz. These counts move charge from anions to cations, so they compare only between sites with like neighbours, and to about 0.03 electron. A positive imbalance makes Vzz more positive, but uneven p orbitals, which aren't counted, often outweigh it.", "The gradient at Ir is less sure than the known error says.", "The gradient at Ni1, Ni2 and Ni3 is less sure than the known error says. In our repeats of gradients over 0.3 × 10²¹ V/m² that passed our other checks, our DFT code's and VASP's sizes differed by over a quarter at 17 of 48 sites of Ni, against 4% of the sites of most other elements.", "At V, Ni1, Ni2 and Ni3, a coarser mesh of k-points may change the gradient by up to a quarter, or by 0.04 × 10²¹ V/m² where it is small.", "Where the asymmetry is near 1, Vzz's sign and axis say little."]}, "run_times": {"this_property": ["Our DFT code, r²SCAN single point with electric field gradients (9 atoms, 4,320 k-points): 1.7 min on 16 vCPUs (Intel Xeon).", "Our DFT code, r²SCAN single point with electric field gradients on a coarser k-mesh as a check (9 atoms, 1,944 k-points): 2.6 min on 4 vCPUs (Intel Xeon).", "Our DFT code, r²SCAN single point (9 atoms, 980 k-points): 25 s on 16 vCPUs (AMD EPYC).", "Together these used 44 vCPU-minutes."]}}